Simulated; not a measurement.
{"formula": "BiCuSe2", "space_group": "Pnma", "property": "band gap", "method": {"name": "HSE06, without phonons or spin–orbit coupling, but for the values that name the coupling", "program": "dft", "known_error": "In our tests on 56 compounds of Tl, Pb or Bi, HSE06 without spin–orbit coupling missed the measured gap by 0.5 eV on average, and was usually too wide."}, "notes": ["HSE06's band edges were sought on its k-mesh, at points where the ground state's bands lie at or near their edges, and where its own levels pointed to a narrower gap. So a place that symmetry doesn't fix is usually taken from those bands, and is only rough.", "The change that spin–orbit coupling makes to the gap is from HSE06 made self-consistent with it.", "In our tests on 16 gaps under 4 eV, HSE06 with the coupling was 0.2 eV narrower than measured on average, and it can be 1 eV narrower in an ionic crystal.", "Coordinates of k are in the reciprocal axes of the conventional cell.", "The remaining notes are on the crystal's structure and ground state.", "The ground state's band edges weren't searched for again with spin–orbit coupling, so its gap with that may be too wide. The ground state's two gaps alone don't show whether spin–orbit coupling has inverted the bands."], "caution": "The crystal's structure or ground state is in some doubt; see the notes after the results.", "structure": {"cell": {"a": 6.484, "b": 4.082, "c": 14.851}, "sites": [["Bi", "4c", 0.2299, 0.25, 0.0572], ["Cu", "4c", 0.2485, 0.25, 0.8289], ["Se", "4c", 0.1347, 0.25, 0.4002], ["Se", "4c", 0.3812, 0.25, 0.6774]], "relaxed_in": "r²SCAN+rVV10", "starting_structure": "a calculated one from the Open Quantum Materials Database"}, "values": {"band_gap_eV": 1.0, "gap_type": "indirect", "valence_top_at": "zone-boundary point k = (0, 0, 0.5)", "conduction_bottom_at": "near k = (0.5, 0.42, 0.5)", "least_direct_gap_eV": 1.22, "least_direct_gap_at": "near k = (0.25, 0, 0)", "band_gap_with_spin_orbit_eV": 0.76, "least_direct_gap_with_spin_orbit_eV": 0.91}, "ground_state": {"method": "r²SCAN+rVV10", "program": "dft", "energy_above_hull_meV_per_atom": 26, "band_gap_eV": 0.52, "band_gap_with_spin_orbit_eV": 0.36, "magnetic_order": "none"}, "notes_on_the_results": {"notes": ["The remaining notes are on the crystal's structure and ground state.", "Learned potentials relaxed some other structures of this formula and put them higher, and DFT didn't calculate them, so one may still be lower."]}, "run_times": {"this_property": ["HSE06 single point with band energies (16 atoms, 64 k-points, bands at 2 k-points): 58 s on 32 vCPUs (AMD EPYC).", "HSE06 single point with band energies, 2 runs (16 atoms, bands at 4 k-points): 21 s (12 k-points) and 44 s (30 k-points) on 16 vCPUs (AMD EPYC).", "HSE06 single point (16 atoms, 64 k-points): 2.4 min on 32 vCPUs (AMD EPYC).", "HSE06 single point, 2 runs (16 atoms): 40 s (12 k-points) and 2.1 min (30 k-points) on 16 vCPUs (AMD EPYC).", "HSE06+SOC single point with band energies, 2 runs (16 atoms, 30 k-points): 11 min (bands at 1 k-point) and 12 min (bands at 3 k-points) on 8 vCPUs (AMD EPYC).", "Together these used 6.0 vCPU-hours."]}}